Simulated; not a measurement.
{"formula": "PtAlTeO6", "space_group": "P4_2nm", "property": "plasma frequency and Fermi velocity", "method": {"name": "r²SCAN", "program": "The DFT code and BoltzTraP2 26.3.1", "known_error": "In our tests on 28 metals, its plasma frequencies missed the measured ones by 13% in the median and were mostly too high, most of all in the magnets Fe and FeSn, at 1.7 and 2.6 times the measured."}, "notes": ["BoltzTraP2 interpolated the bands from 108 irreducible k-points. The sums over the Fermi surface are at 300 K, without spin–orbit coupling. The plasma frequency is Drude's, unscreened. All electrons are taken to have one mean free path λ, which isn't calculated. Correlations that make electrons heavier are left out."], "structure": {"cell": {"a": 4.611, "c": 9.218}, "sites": [["Pt", "2a", 0, 0, 0], ["Al", "2a", 0, 0, 0.3334], ["Te", "2a", 0, 0, 0.6658], ["O", "4c", 0.187, 0.187, 0.1752], ["O", "4c", 0.1897, 0.1897, 0.4941], ["O", "4c", 0.2007, 0.2007, 0.8336]], "relaxed_in": "r²SCAN", "starting_structure": "a calculated one from the Alexandria database"}, "values": {"plasma_frequency_eV": 2.18, "rms_fermi_velocity_1e5_m_per_s": 2.75, "resistivity_times_mean_free_path_1e-16_ohm_m2": 29.9, "lowest_plasma_frequency_eV": 1.09, "highest_plasma_frequency_eV": 2.55, "resistivity_times_mean_free_path_along_best_axis_1e-16_ohm_m2": 21.8, "resistivity_times_mean_free_path_along_worst_axis_1e-16_ohm_m2": 116}, "ground_state": {"method": "r²SCAN", "program": "dft", "energy_above_hull_meV_per_atom": 127, "magnetic_order": "none"}, "notes_on_the_results": {"notes": ["The plasma frequency is 2.55 eV in the ab plane and 1.09 along c, with a root mean square of 2.18. On their own k-mesh, these sums have 0.26 states per eV and atom at the Fermi level.", "The resistivity times λ is 21.8 × 10⁻¹⁶ Ω m² in the ab plane and 116 along c, with a harmonic mean of 29.9."]}, "run_times": {"this_property": ["r²SCAN single point with band energies, 3 runs (18 atoms, 216 k-points): from 11 s (bands at 50 k-points) to 33 s (bands at 320 k-points) on 16 vCPUs (AMD EPYC), summing to 57 s.", "BoltzTraP2, band interpolation and Boltzmann transport, 2 runs (18 atoms, 3 bands): 2 s (50 irreducible k-points) and 2 s (108 irreducible k-points) on 4 vCPUs (AMD EPYC).", "Together these used 15 vCPU-minutes."]}}